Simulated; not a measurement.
{"formula": "Mn6Si2B", "space_group": "P-62m", "property": "magnetocrystalline anisotropy and orbital moments", "method": {"name": "r²SCAN with spin–orbit coupling, in the projected form, by second variation, summed by tetrahedra, without the spins' canting", "program": "dft", "known_error": "On 20 ferromagnetic metals in our tests, given their measured structures and orders, it had the measured easy direction for 16 and the anisotropy constant within a factor of two for 10, but another order can reverse its sign. r²SCAN has no unique form for spins that can tilt. On 60 random magnets with small cells, in the DFT code but with smearing, older PAW data and coarser k-meshes, the spin–orbit part in its multicollinear form, which we trust less, differed from the projected form's by a median of 21%, and had the other sign for 6."}, "notes": ["The anisotropy is for 0 K, and includes the dipolar energy. We haven't tested the orbital moments against measurements.", "An element's sites are numbered as they come in the structure.", "The remaining notes are on the crystal's structure and ground state.", "r²SCAN can give a metal moments that are too large, or that the real one lacks, and can choose the wrong order.", "r²SCAN's large moments on Mn made several metals' volumes over 5% too large in our tests."], "values": {"anisotropy_constant_MJ_per_m3": -0.088, "anisotropy_energy_meV_per_magnetic_atom": -0.0098, "easy_plane_at_right_angles_to": "c", "direction_is_clear_of_the_k_point_error": true, "field_that_turns_it_out_of_the_plane_T": 0.11, "spin_magnetisation_T": 1.93, "orbital_moments_μB": {"spins along c": {"Mn1": 0.008, "Mn2": 0.012}, "spins along a": {"Mn1": 0.009, "Mn2": 0.011}}}, "structure": {"cell": {"a": 6.371, "c": 3.061}, "sites": [["Mn", "3f", 0.2411, 0, 0], ["Mn", "3g", 0.6031, 0, 0.5], ["Si", "2c", "1/3", "2/3", 0], ["B", "1b", 0, 0, 0.5]], "relaxed_in": "r²SCAN", "starting_structure": "a calculated one from the Alexandria database"}, "ground_state": {"method": "r²SCAN", "program": "dft", "energy_above_hull_meV_per_atom": 38, "magnetic_order": "ferromagnetic"}, "notes_on_the_results": {"notes": ["Spin–orbit coupling is added to the collinear state by second variation. In r²SCAN the spin moments within atomic spheres are Mn1 2.90, Mn2 3.06, Si −0.18, B −0.28 μB.", "The spins lie in the plane at right angles to c. Along c they cost 0.0098 meV per magnetic atom more, so K = −0.088 MJ/m³, to within about 0.016 from the k-points and how they are summed.", "In meV per magnetic atom, the energy along a less that along c is made of −0.0158 from spin–orbit coupling in second variation with smearing, +0.0007 from removing the smearing and +0.0053 from the dipolar fields between the atoms (without a sample's shape). Half the change in each element's spin–orbit energy is Mn −0.0168, Si +0.0010, B +0.0000. That splits what two elements cause together equally between them, and would add up to the first part if second order were exact.", "Orbital moments are means over a site's atoms, projected on orthogonalised (Löwdin) atomic orbitals, in second variation, and positive where parallel to the atom's spin.", "As a magnet it has no easy axis, and so no magnetic hardness.", "The dipolar part is summed over the spin density of the run without spin–orbit coupling. It leaves out each atom's field on itself, taking an atom to be all the points that lie nearest to it. With touching spheres as the atoms, it would be +0.0045 meV per magnetic atom, in place of +0.0053.", "In its projected form, r²SCAN sees the spin density only along the direction that is being tested, so a tilt of the spins away from that direction has no exchange field. Symmetry lets the spins cant when they lie along some of these directions. The projected form leaves out the energy of that canting, which can exceed the whole anisotropy, and reverse its sign.", "The finest k-mesh has 3,456 points. The directions' energies are summed on it by tetrahedra, which have no smearing but converge more slowly with the k-mesh. The density, the spin and orbital moments and the elements' shares have a Gaussian smearing of 0.1 eV. The PAW data and the cutoff, of 528 eV, are the defaults of the DFT code."]}, "run_times": {"this_property": ["r²SCAN single point (9 atoms, 432 k-points, spin-polarised): 20 s on 4 vCPUs (Intel Xeon).", "NumPy and SciPy, dipolar sum over the spin density: 4 s on 4 vCPUs (Intel Xeon).", "r²SCAN single point with force-theorem magnetic anisotropy, continued from the converged state (9 atoms, 432 k-points, 3,456-point k-mesh for the non-self-consistent bands, spin-polarised): 3.4 min on 4 vCPUs (Intel Xeon).", "Together these used 15 vCPU-minutes."]}}